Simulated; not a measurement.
{"formula": "ScPtZn3", "space_group": "Pm-3m", "property": "relaxed structure and formation energy", "method": {"name": "r²SCAN", "program": "dft", "known_error": "On alloys and other crystals with few anions or none in our tests, it missed measured formation enthalpies by 0.05 eV per atom and volumes by 1.5% on average. Its competing phases and elements may have used any of our builds. Put on one zero, their energies agreed within 0.13 meV per atom in nine of ten, but about one magnetic run in fifty ended in another state."}, "notes": ["A learned potential took the relaxation's first steps, and DFT finished it. No distortion of lower symmetry was looked for, except any that an order of spins or orbitals brings, so the crystal may be unstable against one.", "The values with spin–orbit coupling rest on a further run, with no atom moved. All the others leave it out.", "The hull is built from a list of measured and predicted phases of these elements, in the same method. Most of those were relaxed by a learned potential and then loosely by DFT, which in a few left the potential's cell as it was.", "In our tests the cohesive energies of 22 transition metals missed by 0.4 eV per atom on average, and a compound carries its elements' errors in proportion.", "The states at the Fermi level are averaged over about 0.1 eV.", "A label such as Zn1 counts that element's sites, in the structure's order.", "The formation energy is relative to hcp Sc (ferromagnetic in r²SCAN, unlike the real metal; the moments lower that metal by about 40 meV per Sc atom), fcc Pt and hcp Zn.", "Our list of phases has no other structure of this formula, so none was compared."], "values": {"formation_energy_eV_per_atom": -0.621, "energy_above_hull_meV_per_atom": 17, "cohesive_energy_eV_per_atom": 3.45, "band_gap_eV": 0.0, "states_at_fermi_level_per_eV_per_atom": 0.49, "unenhanced_sommerfeld_coefficient_mJ_per_K2_per_mol_of_atoms": 1.17, "density_g_per_cm3": 9.04, "volume_Å3_per_atom": 16.02, "magnetic_order": "none", "formation_energy_with_spin_orbit_eV_per_atom": -0.616, "band_gap_with_spin_orbit_eV": 0.0, "states_at_fermi_level_with_spin_orbit_per_eV_per_atom": 0.5, "dimensions_of_bonding": 3, "is_polar": false, "nearest_neighbours_Å": {"Pt–Zn": 2.6, "Zn–Zn": 2.72, "Sc–Zn": 2.82}, "neighbours": {"Sc": "10 Zn (8 at 2.82 and 2 at 3.11 Å) and 4 Pt at 3.11 Å", "Pt": "8 Zn at 2.60 Å and 4 Sc at 3.11 Å [cuboctahedron]", "Zn1": "8 Zn at 3.03 Å and 6 Sc at 3.11 Å", "Zn2": "3 Pt at 2.60 Å, 4 Zn (3 at 2.72 and 1 at 3.03 Å) and 3 Sc at 2.82 Å"}, "lowest_mixture_of_other_formulas": [{"formula": "ScPtZn", "space_group": "Cmcm", "share_of_atoms": 0.508, "formation_energy_eV_per_atom": -1.015, "structure_is_from": "the Materials Project"}, {"formula": "Sc2Zn17", "space_group": "R-3m", "share_of_atoms": 0.292, "formation_energy_eV_per_atom": -0.212, "structure_is_by_analogy": true}, {"formula": "Pt2Zn11", "space_group": "I-43m", "share_of_atoms": 0.2, "formation_energy_eV_per_atom": -0.306, "structure_is_by_analogy": true}], "energy_above_that_mixture_meV_per_atom": 17}, "structure": {"cell": {"a": 6.217}, "sites": [["Sc", "3c", 0, 0.5, 0.5], ["Pt", "3d", 0.5, 0, 0], ["Zn", "1b", 0.5, 0.5, 0.5], ["Zn", "8g", 0.2188, 0.2188, 0.2188]], "relaxed_in": "r²SCAN", "before_relaxation": {"source": "a calculated one from the Alexandria database", "space_group": "Pm-3m", "cell": {"a": 6.275}, "sites": [["Sc", "3c", 0, 0.5, 0.5], ["Pt", "3d", 0.5, 0, 0], ["Zn", "1b", 0.5, 0.5, 0.5], ["Zn", "8g", 0.2205, 0.2205, 0.2205]]}}, "notes_on_the_results": {"notes": ["The relaxed crystal is itself among the listed phases, one from Alexandria.", "No lower state came from starting with parallel or opposed spins."]}, "run_times": {"relaxation_and_ground_state": ["The learned potential PET-MAD, first guess at the structure, which DFT may not use (15 atoms): 16 s on 4 vCPUs (Intel Xeon).", "r²SCAN single point, 7 runs (15 atoms): from 8 s (128 k-points, light settings) to 21 s (128 k-points, spin-polarised, light settings) on 4 vCPUs (AMD EPYC), summing to 1.8 min.", "r²SCAN single point, 2 runs (30 atoms, spin-polarised, light settings): 18 s (4×4×4 k-mesh) and 22 s (64 k-points) on 16 vCPUs (AMD EPYC).", "r²SCAN relaxation (15 atoms, 256 k-points, 5 steps): 10 s on 16 vCPUs (AMD EPYC).", "r²SCAN single point with band energies (15 atoms, 256 k-points, bands at 44 k-points): 22 s on 4 vCPUs (AMD EPYC).", "r²SCAN single point with density of states (15 atoms, 5×5×5 k-mesh, 10×10×10 k-mesh for the density of states): 20 s on 4 vCPUs (AMD EPYC).", "r²SCAN+SOC single point with density of states (15 atoms, 5×5×5 k-mesh, 10×10×10 k-mesh for the density of states): 32 s on 16 vCPUs (AMD EPYC).", "Together these used 33 vCPU-minutes."]}}